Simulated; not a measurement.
{"material": "amorphous Zr₀.₆Nb₀.₄O₂.₂ on 4H-SiC", "family": "amorphous insulators on GaN and silicon carbide", "design": {"channel": "4H-SiC", "host": "Zr", "guest": "Nb", "share": 0.4, "nitrogen": 0}, "what": "one periodic stack of amorphous Zr₀.₆Nb₀.₄O₂.₂ and 4H-SiC(0001), with two interfaces", "formula": "Nb12Zr18C120H24O78Si120", "method": "Quenched from the melt with the learned potential PET-MAD, and partly relaxed in r²SCAN with the channel's inner planes held. The barriers use this stack's line-up, HSE06 edges for the channel, and dielectric-dependent PBE0 edges for the vibrating glass. The channel is two mirrored halves, whose backs are capped with hydrogen and face each other across a gap.", "check_against_measurements": {"summary": "Barriers for holes were compared with 18 photoemission values from three groups, mostly of simple oxides on GaN. A change of insulator within one group's values was 0.63 eV off, against 1.03 eV for predicting no change, but among the metal oxides alone it was hardly better than predicting no change. Barriers for electrons failed the same check (1.6 eV off, no better than no change), and oxynitrides, the interface's own dipole and the other properties are unchecked.", "properties": {"barrier for holes": {"bar": "missed, with an error in a change of 0.63 eV, where 0.5 was allowed and predicting no change gives 1.03", "least_change_taken_as_resolved": "0.65 eV"}}, "failed": {"barrier for electrons": "an error in a change of 1.63 eV, against a bar of 0.50 and 1.60 for predicting no change"}}, "known_limit": "Against 12 measured cases on GaN and SiC, ten of this method's conduction edges were within about 0.8 eV, as often high as low. MgO's was about 3 eV too low, and that of an oxide of Al and Ti 1.5 eV too high. So a change in the barrier for electrons between insulators was no better than predicting none.", "caveats": ["By our own rule, a cell is partly crystallised if its cations' strongest Bragg peak is over half a perfect crystal's. Glassy ones have 0.15 to 0.4 of it, and some lie between.", "The hybrid's gaps of these glasses can miss those of real films by about 2 eV either way. Silica's is 9.9 eV against a measured 8.9 (Afanas'ev and Stesmans, 2000), and MgO's barriers on GaN are 2.3 eV for holes and 0.1 for electrons, against a measured 1.2 and 2.8 (Supardan and colleagues, 2019)."], "quench_ps": 13.8, "partly_crystallised": false, "strongest_bragg_peak_of_the_cations": 0.317, "barriers_ev": {"electrons": 0.244, "holes": 1.872}, "r2scan_gap_at_one_k_point_ev": 2.09, "largest_force_left_ev_angstrom": 0.318, "structure_from_learned_potential": {"lattice_angstrom": [[9.228, 5.328, 0.0], [-9.228, 5.328, 0.0], [0.0, 0.0, 45.879]], "sites_fractional": [["Si", 0.0008, 0.5048, 0.5969], ["Si", 0.1694, 0.84, 0.598], ["Si", 0.0005, 0.0011, 0.597], ["Si", 0.1686, 0.3407, 0.5979], ["Si", 0.336, 0.6705, 0.5982], ["Si", 0.3359, 0.1704, 0.5976], ["Si", 0.4999, 0.503, 0.5982], ["Si", 0.6661, 0.8391, 0.5971], ["Si", 0.5008, 0.0051, 0.5969], ["Si", 0.6693, 0.3411, 0.5978], ["Si", 0.8373, 0.6704, 0.5985], ["Si", 0.8369, 0.1732, 0.5968], ["C", 0.1696, 0.6718, 0.5846], ["C", 0.3349, 0.0045, 0.5834], ["C", 0.1679, 0.1713, 0.5849], ["C", 0.3346, 0.5041, 0.5838], ["C", 0.4998, 0.8369, 0.5833], ["C", 0.5014, 0.3373, 0.584], ["C", 0.6685, 0.6706, 0.5851], ["C", 0.8347, 0.0043, 0.5836], ["C", 0.669, 0.1725, 0.5844], ["C", 0.8346, 0.5045, 0.5834], ["C", 0.0016, 0.8362, 0.5834], ["C", 0.0023, 0.3379, 0.5833], ["Si", 0.1674, 0.6677, 0.5429], ["Si", 0.3333, 0.0005, 0.5425], ["Si", 0.1669, 0.1676, 0.5429], ["Si", 0.3334, 0.5007, 0.5427], ["Si", 0.4995, 0.8335, 0.5424], ["Si", 0.5003, 0.334, 0.5427], ["Si", 0.667, 0.6672, 0.5431], ["Si", 0.8335, 0.0006, 0.5424], ["Si", 0.6671, 0.1678, 0.5427], ["Si", 0.8334, 0.5008, 0.5425], ["Si", 0.0001, 0.8335, 0.5426], ["Si", 0.0005, 0.334, 0.5423], ["C", 0.1667, 0.5, 0.5288], ["C", 0.3333, 0.8333, 0.5288], ["C", 0.1667, 1.0, 0.5288], ["C", 0.3333, 0.3333, 0.5288], ["C", 0.5, 0.6667, 0.5288], ["C", 0.5, 0.1667, 0.5288], ["C", 0.6667, 0.5, 0.5288], ["C", 0.8333, 0.8333, 0.5288], ["C", 0.6667, 1.0, 0.5288], ["C", 0.8333, 0.3333, 0.5288], ["C", 0.0, 0.6667, 0.5288], ["C", 0.0, 0.1667, 0.5288], ["Si", 0.1667, 0.5, 0.4876], ["Si", 0.3333, 0.8333, 0.4876], ["Si", 0.1667, 1.0, 0.4876], ["Si", 0.3333, 0.3333, 0.4876], ["Si", 0.5, 0.6667, 0.4876], ["Si", 0.5, 0.1667, 0.4876], ["Si", 0.6667, 0.5, 0.4876], ["Si", 0.8333, 0.8333, 0.4876], ["Si", 0.6667, 1.0, 0.4876], ["Si", 0.8333, 0.3333, 0.4876], ["Si", 0.0, 0.6667, 0.4876], ["Si", 0.0, 0.1667, 0.4876], ["C", 0.1667, 0.6667, 0.4738], ["C", 0.3333, 0.0, 0.4738], ["C", 0.1667, 0.1667, 0.4738], ["C", 0.3333, 0.5, 0.4738], ["C", 0.5, 0.8333, 0.4738], ["C", 0.5, 0.3333, 0.4738], ["C", 0.6667, 0.6667, 0.4738], ["C", 0.8333, 0.0, 0.4738], ["C", 0.6667, 0.1667, 0.4738], ["C", 0.8333, 0.5, 0.4738], ["C", 0.0, 0.8333, 0.4738], ["C", 0.0, 0.3333, 0.4738], ["Si", 0.1667, 0.6667, 0.4327], ["Si", 0.3333, 0.0, 0.4327], ["Si", 0.1667, 0.1667, 0.4327], ["Si", 0.3333, 0.5, 0.4327], ["Si", 0.5, 0.8333, 0.4327], ["Si", 0.5, 0.3333, 0.4327], ["Si", 0.6667, 0.6667, 0.4327], ["Si", 0.8333, 0.0, 0.4327], ["Si", 0.6667, 0.1667, 0.4327], ["Si", 0.8333, 0.5, 0.4327], ["Si", 0.0, 0.8333, 0.4327], ["Si", 0.0, 0.3333, 0.4327], ["C", 1.0, 0.5, 0.4191], ["C", 0.1667, 0.8333, 0.4191], ["C", 0.0, 0.0, 0.4191], ["C", 0.1667, 0.3333, 0.4191], ["C", 0.3333, 0.6667, 0.4191], ["C", 0.3333, 0.1667, 0.4191], ["C", 0.5, 0.5, 0.4191], ["C", 0.6667, 0.8333, 0.4191], ["C", 0.5, 1.0, 0.4191], ["C", 0.6667, 0.3333, 0.4191], ["C", 0.8333, 0.6667, 0.4191], ["C", 0.8333, 0.1667, 0.4191], ["Si", 1.0, 0.5, 0.3778], ["Si", 0.1667, 0.8333, 0.3778], ["Si", 0.0, 0.0, 0.3778], ["Si", 0.1667, 0.3333, 0.3778], ["Si", 0.3333, 0.6667, 0.3778], ["Si", 0.3333, 0.1667, 0.3778], ["Si", 0.5, 0.5, 0.3778], ["Si", 0.6667, 0.8333, 0.3778], ["Si", 0.5, 1.0, 0.3778], ["Si", 0.6667, 0.3333, 0.3778], ["Si", 0.8333, 0.6667, 0.3778], ["Si", 0.8333, 0.1667, 0.3778], ["C", 0.1667, 0.6667, 0.364], ["C", 0.3333, 0.0, 0.364], ["C", 0.1667, 0.1667, 0.364], ["C", 0.3333, 0.5, 0.364], ["C", 0.5, 0.8333, 0.364], ["C", 0.5, 0.3333, 0.364], ["C", 0.6667, 0.6667, 0.364], ["C", 0.8333, 0.0, 0.364], ["C", 0.6667, 0.1667, 0.364], ["C", 0.8333, 0.5, 0.364], ["C", 0.0, 0.8333, 0.364], ["C", 0.0, 0.3333, 0.364], ["H", 0.1667, 0.6667, 0.3407], ["H", 0.3333, 0.0, 0.3407], ["H", 0.1667, 0.1667, 0.3407], ["H", 0.3333, 0.5, 0.3407], ["H", 0.5, 0.8333, 0.3407], ["H", 0.5, 0.3333, 0.3407], ["H", 0.6667, 0.6667, 0.3407], ["H", 0.8333, 0.0, 0.3407], ["H", 0.6667, 0.1667, 0.3407], ["H", 0.8333, 0.5, 0.3407], ["H", 0.0, 0.8333, 0.3407], ["H", 0.0, 0.3333, 0.3407], ["Si", 0.9989, 0.5014, 0.0011], ["Si", 0.166, 0.832, 0.9995], ["Si", 0.9974, 0.0011, 0.0], ["Si", 0.1671, 0.333, 0.0006], ["Si", 0.3294, 0.663, 0.0006], ["Si", 0.328, 0.1657, 0.999], ["Si", 0.4982, 0.503, 0.0013], ["Si", 0.6646, 0.839, 0.9988], ["Si", 0.4995, 0.0019, 0.9999], ["Si", 0.6655, 0.3364, 0.0001], ["Si", 0.8306, 0.6664, 0.001], ["Si", 0.8314, 0.1703, 0.9993], ["C", 0.1656, 0.6666, 0.0143], ["C", 0.3316, 0.0008, 0.0129], ["C", 0.1644, 0.1666, 0.0142], ["C", 0.3317, 0.4995, 0.0145], ["C", 0.496, 0.8324, 0.0134], ["C", 0.4972, 0.3339, 0.013], ["C", 0.6651, 0.6706, 0.0135], ["C", 0.8315, 0.003, 0.0132], ["C", 0.6654, 0.1694, 0.0138], ["C", 0.8323, 0.5007, 0.0145], ["C", 0.9991, 0.8337, 0.0131], ["C", 0.0, 0.3343, 0.0133], ["Si", 0.1667, 0.6669, 0.0551], ["Si", 0.333, 0.0002, 0.0544], ["Si", 0.1663, 0.1666, 0.0549], ["Si", 0.333, 0.4999, 0.0553], ["Si", 0.4993, 0.8332, 0.0546], ["Si", 0.4993, 0.333, 0.0546], ["Si", 0.6664, 0.6679, 0.0548], ["Si", 0.8328, 0.0006, 0.0545], ["Si", 0.6665, 0.1671, 0.0547], ["Si", 0.8332, 0.5, 0.0552], ["Si", 0.0001, 0.8335, 0.0546], ["Si", 0.9999, 0.333, 0.0547], ["C", 0.1667, 0.5, 0.0685], ["C", 0.3333, 0.8333, 0.0685], ["C", 0.1667, 1.0, 0.0685], ["C", 0.3333, 0.3333, 0.0685], ["C", 0.5, 0.6667, 0.0685], ["C", 0.5, 0.1667, 0.0685], ["C", 0.6667, 0.5, 0.0685], ["C", 0.8333, 0.8333, 0.0685], ["C", 0.6667, 1.0, 0.0685], ["C", 0.8333, 0.3333, 0.0685], ["C", 0.0, 0.6667, 0.0685], ["C", 0.0, 0.1667, 0.0685], ["Si", 0.1667, 0.5, 0.1098], ["Si", 0.3333, 0.8333, 0.1098], ["Si", 0.1667, 1.0, 0.1098], ["Si", 0.3333, 0.3333, 0.1098], ["Si", 0.5, 0.6667, 0.1098], ["Si", 0.5, 0.1667, 0.1098], ["Si", 0.6667, 0.5, 0.1098], ["Si", 0.8333, 0.8333, 0.1098], ["Si", 0.6667, 1.0, 0.1098], ["Si", 0.8333, 0.3333, 0.1098], ["Si", 0.0, 0.6667, 0.1098], ["Si", 0.0, 0.1667, 0.1098], ["C", 0.1667, 0.6667, 0.1235], ["C", 0.3333, 0.0, 0.1235], ["C", 0.1667, 0.1667, 0.1235], ["C", 0.3333, 0.5, 0.1235], ["C", 0.5, 0.8333, 0.1235], ["C", 0.5, 0.3333, 0.1235], ["C", 0.6667, 0.6667, 0.1235], ["C", 0.8333, 0.0, 0.1235], ["C", 0.6667, 0.1667, 0.1235], ["C", 0.8333, 0.5, 0.1235], ["C", 0.0, 0.8333, 0.1235], ["C", 0.0, 0.3333, 0.1235], ["Si", 0.1667, 0.6667, 0.1647], ["Si", 0.3333, 0.0, 0.1647], ["Si", 0.1667, 0.1667, 0.1647], ["Si", 0.3333, 0.5, 0.1647], ["Si", 0.5, 0.8333, 0.1647], ["Si", 0.5, 0.3333, 0.1647], ["Si", 0.6667, 0.6667, 0.1647], ["Si", 0.8333, 0.0, 0.1647], ["Si", 0.6667, 0.1667, 0.1647], ["Si", 0.8333, 0.5, 0.1647], ["Si", 0.0, 0.8333, 0.1647], ["Si", 0.0, 0.3333, 0.1647], ["C", 1.0, 0.5, 0.1782], ["C", 0.1667, 0.8333, 0.1782], ["C", 0.0, 0.0, 0.1782], ["C", 0.1667, 0.3333, 0.1782], ["C", 0.3333, 0.6667, 0.1782], ["C", 0.3333, 0.1667, 0.1782], ["C", 0.5, 0.5, 0.1782], ["C", 0.6667, 0.8333, 0.1782], ["C", 0.5, 1.0, 0.1782], ["C", 0.6667, 0.3333, 0.1782], ["C", 0.8333, 0.6667, 0.1782], ["C", 0.8333, 0.1667, 0.1782], ["Si", 1.0, 0.5, 0.2195], ["Si", 0.1667, 0.8333, 0.2195], ["Si", 0.0, 0.0, 0.2195], ["Si", 0.1667, 0.3333, 0.2195], ["Si", 0.3333, 0.6667, 0.2195], ["Si", 0.3333, 0.1667, 0.2195], ["Si", 0.5, 0.5, 0.2195], ["Si", 0.6667, 0.8333, 0.2195], ["Si", 0.5, 1.0, 0.2195], ["Si", 0.6667, 0.3333, 0.2195], ["Si", 0.8333, 0.6667, 0.2195], ["Si", 0.8333, 0.1667, 0.2195], ["C", 0.1667, 0.6667, 0.2333], ["C", 0.3333, 0.0, 0.2333], ["C", 0.1667, 0.1667, 0.2333], ["C", 0.3333, 0.5, 0.2333], ["C", 0.5, 0.8333, 0.2333], ["C", 0.5, 0.3333, 0.2333], ["C", 0.6667, 0.6667, 0.2333], ["C", 0.8333, 0.0, 0.2333], ["C", 0.6667, 0.1667, 0.2333], ["C", 0.8333, 0.5, 0.2333], ["C", 0.0, 0.8333, 0.2333], ["C", 0.0, 0.3333, 0.2333], ["H", 0.1667, 0.6667, 0.2566], ["H", 0.3333, 0.0, 0.2566], ["H", 0.1667, 0.1667, 0.2566], ["H", 0.3333, 0.5, 0.2566], ["H", 0.5, 0.8333, 0.2566], ["H", 0.5, 0.3333, 0.2566], ["H", 0.6667, 0.6667, 0.2566], ["H", 0.8333, 0.0, 0.2566], ["H", 0.6667, 0.1667, 0.2566], ["H", 0.8333, 0.5, 0.2566], ["H", 0.0, 0.8333, 0.2566], ["H", 0.0, 0.3333, 0.2566], ["O", 0.4589, 0.7574, 0.8284], ["O", 0.6268, 0.8025, 0.8723], ["Nb", 0.2209, 0.961, 0.879], ["Zr", 0.0036, 0.3618, 0.6613], ["O", 0.2354, 0.0326, 0.8005], ["Nb", 0.6777, 0.8941, 0.8276], ["O", 0.1827, 0.3371, 0.9644], ["O", 0.2907, 0.5925, 0.9112], ["O", 0.7213, 0.9036, 0.7913], ["O", 0.4737, 0.4639, 0.913], ["O", 0.2464, 0.7261, 0.7378], ["Zr", 0.3506, 0.1456, 0.6747], ["O", 0.0712, 0.2899, 0.7409], ["O", 0.6745, 0.3565, 0.6335], ["O", 0.5609, 0.8529, 0.7366], ["O", 0.0345, 0.9573, 0.9015], ["O", 0.1704, 0.3599, 0.6342], ["O", 0.5587, 0.2578, 0.6896], ["O", 0.824, 0.1843, 0.9638], ["Zr", 0.3961, 0.5336, 0.8141], ["O", 0.6701, 0.9582, 0.6854], ["O", 0.6873, 0.1635, 0.9151], ["O", 0.3353, 0.4635, 0.8537], ["O", 0.3186, 0.1277, 0.9047], ["O", 0.5596, 0.2148, 0.8006], ["Nb", 0.7101, 0.4216, 0.6734], ["O", 0.144, 0.0191, 0.6882], ["Nb", 0.0592, 0.2966, 0.781], ["Zr", 0.9994, 0.6012, 0.8725], ["Zr", 0.1499, 0.1105, 0.934], ["O", 0.0024, 0.0085, 0.9648], ["O", 0.4084, 0.3763, 0.7936], ["O", 0.8527, 0.6723, 0.6341], ["Nb", 0.0622, 0.9758, 0.8198], ["O", 0.1694, 0.499, 0.6866], ["O", 0.8349, 0.432, 0.8497], ["O", 0.9514, 0.8263, 0.7946], ["Zr", 0.0074, 0.8229, 0.6613], ["Zr", 0.3866, 0.1872, 0.7774], ["O", 0.8068, 0.9999, 0.912], ["O", 0.4354, 0.0512, 0.7509], ["O", 0.8891, 0.2956, 0.7895], ["Zr", 0.35, 0.3088, 0.876], ["O", 0.699, 0.078, 0.8359], ["Nb", 0.8202, 0.872, 0.8878], ["Nb", 0.3259, 0.4736, 0.9354], ["O", 0.3941, 0.9361, 0.6901], ["O", 0.0864, 0.8472, 0.8482], ["Zr", 0.841, 0.0107, 0.6599], ["O", 0.8441, 0.8483, 0.6823], ["Zr", 0.8189, 0.3426, 0.9352], ["O", 0.1669, 0.8509, 0.6334], ["O", 0.9903, 0.1818, 0.6842], ["O", 0.9375, 0.9824, 0.7335], ["Zr", 0.1583, 0.6607, 0.9369], ["Zr", 0.3506, 0.488, 0.6646], ["Nb", 0.4177, 0.8974, 0.73], ["O", 0.6592, 0.8567, 0.9636], ["Zr", 0.6721, 0.7722, 0.7114], ["O", 0.4856, 0.676, 0.6862], ["Nb", 0.0912, 0.1308, 0.7185], ["O", 0.3104, 0.635, 0.9646], ["O", 0.9981, 0.5028, 0.965], ["O", 0.8344, 0.6706, 0.8669], ["O", 0.2044, 0.3, 0.9113], ["O", 0.811, 0.6496, 0.9657], ["O", 0.4982, 0.0028, 0.6325], ["O", 0.6262, 0.6444, 0.8234], ["O", 0.5477, 0.3797, 0.8578], ["O", 0.0576, 0.1485, 0.8033], ["O", 0.0461, 0.7155, 0.6913], ["Nb", 0.6693, 0.5484, 0.9358], ["O", 0.7408, 0.4612, 0.9129], ["O", 0.3093, 0.1603, 0.9637], ["O", 0.2048, 0.4757, 0.7934], ["O", 0.8776, 0.4153, 0.6887], ["O", 0.8519, 0.1807, 0.6331], ["O", 0.4813, 0.8595, 0.9124], ["O", 0.5132, 0.0055, 0.9646], ["O", 0.1426, 0.777, 0.903], ["O", 0.7612, 0.5035, 0.8023], ["O", 0.3513, 0.6738, 0.6344], ["O", 0.3402, 0.1687, 0.6332], ["O", 0.6922, 0.6678, 0.745], ["Zr", 0.3898, 0.7513, 0.8713], ["Zr", 0.7393, 0.2665, 0.8187], ["O", 0.167, 0.8129, 0.9642], ["O", 0.6629, 0.8601, 0.6327], ["O", 0.9965, 0.496, 0.6321], ["O", 0.6856, 0.5608, 0.6886], ["Zr", 0.0658, 0.5847, 0.7158], ["Nb", 0.6316, 0.985, 0.9347], ["Nb", 0.7041, 0.5378, 0.8402], ["O", 0.7357, 0.7172, 0.9163], ["O", 0.217, 0.122, 0.8544], ["O", 0.9333, 0.5752, 0.7474], ["O", 0.6744, 0.3558, 0.9644], ["Zr", 0.8306, 0.6502, 0.7697], ["O", 0.3718, 0.932, 0.8675], ["O", 0.8777, 0.9412, 0.8462], ["O", 0.3214, 0.3117, 0.6855], ["Zr", 0.4886, 0.8556, 0.6604], ["O", 0.9894, 0.9878, 0.6329], ["O", 0.1816, 0.6295, 0.858], ["O", 0.4862, 0.4968, 0.6336], ["O", 0.2485, 0.1704, 0.7429], ["O", 0.9977, 0.4943, 0.9102], ["O", 0.4943, 0.5119, 0.9649]]}, "structure_after_r2scan": {"lattice_angstrom": [[9.228, 5.328, 0.0], [-9.228, 5.328, 0.0], [0.0, 0.0, 45.879]], "sites_fractional": [["Si", 0.9984, 0.5001, 0.5969], ["Si", 0.1694, 0.8381, 0.5978], ["Si", 0.9984, 0.9968, 0.5973], ["Si", 0.1651, 0.3357, 0.5974], ["Si", 0.3327, 0.6645, 0.5972], ["Si", 0.3351, 0.1691, 0.5966], ["Si", 0.4969, 0.4982, 0.598], ["Si", 0.6662, 0.8354, 0.5965], ["Si", 0.4969, 0.0002, 0.5973], ["Si", 0.6674, 0.3369, 0.597], ["Si", 0.8356, 0.6661, 0.5976], ["Si", 0.8341, 0.1669, 0.5971], ["C", 0.1672, 0.6687, 0.5846], ["C", 0.3337, 0.0018, 0.5831], ["C", 0.1654, 0.1673, 0.5847], ["C", 0.3321, 0.4993, 0.5833], ["C", 0.4985, 0.8339, 0.5836], ["C", 0.501, 0.3352, 0.5834], ["C", 0.6665, 0.6669, 0.585], ["C", 0.8338, 0.0007, 0.5834], ["C", 0.6662, 0.1671, 0.5848], ["C", 0.833, 0.5004, 0.5831], ["C", 0.0012, 0.8333, 0.5835], ["C", 0.9989, 0.3332, 0.5832], ["Si", 0.1668, 0.6672, 0.5429], ["Si", 0.3333, 0.9999, 0.5423], ["Si", 0.1662, 0.1668, 0.5429], ["Si", 0.333, 0.4997, 0.5425], ["Si", 0.4994, 0.8333, 0.5425], ["Si", 0.5003, 0.3339, 0.5425], ["Si", 0.6665, 0.6664, 0.543], ["Si", 0.8336, 0.0002, 0.5424], ["Si", 0.6665, 0.1667, 0.5428], ["Si", 0.8332, 0.5001, 0.5423], ["Si", 0.0003, 0.8332, 0.5425], ["Si", 0.9998, 0.3331, 0.5424], ["C", 0.1667, 0.5, 0.5288], ["C", 0.3333, 0.8333, 0.5288], ["C", 0.1667, 1.0, 0.5288], ["C", 0.3333, 0.3333, 0.5288], ["C", 0.5, 0.6667, 0.5288], ["C", 0.5, 0.1667, 0.5288], ["C", 0.6667, 0.5, 0.5288], ["C", 0.8333, 0.8333, 0.5288], ["C", 0.6667, 1.0, 0.5288], ["C", 0.8333, 0.3333, 0.5288], ["C", 0.0, 0.6667, 0.5288], ["C", 0.0, 0.1667, 0.5288], ["Si", 0.1667, 0.5, 0.4876], ["Si", 0.3333, 0.8333, 0.4876], ["Si", 0.1667, 1.0, 0.4876], ["Si", 0.3333, 0.3333, 0.4876], ["Si", 0.5, 0.6667, 0.4876], ["Si", 0.5, 0.1667, 0.4876], ["Si", 0.6667, 0.5, 0.4876], ["Si", 0.8333, 0.8333, 0.4876], ["Si", 0.6667, 1.0, 0.4876], ["Si", 0.8333, 0.3333, 0.4876], ["Si", 0.0, 0.6667, 0.4876], ["Si", 0.0, 0.1667, 0.4876], ["C", 0.1667, 0.6667, 0.4738], ["C", 0.3333, 0.0, 0.4738], ["C", 0.1667, 0.1667, 0.4738], ["C", 0.3333, 0.5, 0.4738], ["C", 0.5, 0.8333, 0.4738], ["C", 0.5, 0.3333, 0.4738], ["C", 0.6667, 0.6667, 0.4738], ["C", 0.8333, 0.0, 0.4738], ["C", 0.6667, 0.1667, 0.4738], ["C", 0.8333, 0.5, 0.4738], ["C", 0.0, 0.8333, 0.4738], ["C", 0.0, 0.3333, 0.4738], ["Si", 0.1667, 0.6667, 0.4327], ["Si", 0.3333, 0.0, 0.4327], ["Si", 0.1667, 0.1667, 0.4327], ["Si", 0.3333, 0.5, 0.4327], ["Si", 0.5, 0.8333, 0.4327], ["Si", 0.5, 0.3333, 0.4327], ["Si", 0.6667, 0.6667, 0.4327], ["Si", 0.8333, 0.0, 0.4327], ["Si", 0.6667, 0.1667, 0.4327], ["Si", 0.8333, 0.5, 0.4327], ["Si", 0.0, 0.8333, 0.4327], ["Si", 0.0, 0.3333, 0.4327], ["C", 1.0, 0.5, 0.4191], ["C", 0.1667, 0.8333, 0.4191], ["C", 0.0, 0.0, 0.4191], ["C", 0.1667, 0.3333, 0.4191], ["C", 0.3333, 0.6667, 0.4191], ["C", 0.3333, 0.1667, 0.4191], ["C", 0.5, 0.5, 0.4191], ["C", 0.6667, 0.8333, 0.4191], ["C", 0.5, 1.0, 0.4191], ["C", 0.6667, 0.3333, 0.4191], ["C", 0.8333, 0.6667, 0.4191], ["C", 0.8333, 0.1667, 0.4191], ["Si", 1.0, 0.5, 0.3778], ["Si", 0.1667, 0.8333, 0.3778], ["Si", 0.0, 0.0, 0.3778], ["Si", 0.1667, 0.3333, 0.3778], ["Si", 0.3333, 0.6667, 0.3778], ["Si", 0.3333, 0.1667, 0.3778], ["Si", 0.5, 0.5, 0.3778], ["Si", 0.6667, 0.8333, 0.3778], ["Si", 0.5, 1.0, 0.3778], ["Si", 0.6667, 0.3333, 0.3778], ["Si", 0.8333, 0.6667, 0.3778], ["Si", 0.8333, 0.1667, 0.3778], ["C", 0.1667, 0.6667, 0.364], ["C", 0.3333, 0.0, 0.364], ["C", 0.1667, 0.1667, 0.364], ["C", 0.3333, 0.5, 0.364], ["C", 0.5, 0.8333, 0.364], ["C", 0.5, 0.3333, 0.364], ["C", 0.6667, 0.6667, 0.364], ["C", 0.8333, 0.0, 0.364], ["C", 0.6667, 0.1667, 0.364], ["C", 0.8333, 0.5, 0.364], ["C", 0.0, 0.8333, 0.364], ["C", 0.0, 0.3333, 0.364], ["H", 0.1667, 0.6667, 0.3407], ["H", 0.3333, 0.0, 0.3407], ["H", 0.1667, 0.1667, 0.3407], ["H", 0.3333, 0.5, 0.3407], ["H", 0.5, 0.8333, 0.3407], ["H", 0.5, 0.3333, 0.3407], ["H", 0.6667, 0.6667, 0.3407], ["H", 0.8333, 0.0, 0.3407], ["H", 0.6667, 0.1667, 0.3407], ["H", 0.8333, 0.5, 0.3407], ["H", 0.0, 0.8333, 0.3407], ["H", 0.0, 0.3333, 0.3407], ["Si", 0.9993, 0.5001, 0.0015], ["Si", 0.1658, 0.8307, 0.9982], ["Si", 0.9999, 0.0002, 0.9998], ["Si", 0.1674, 0.3341, 0.0012], ["Si", 0.3331, 0.6668, 0.001], ["Si", 0.3316, 0.1665, 0.9993], ["Si", 0.4987, 0.5009, 0.0009], ["Si", 0.667, 0.8361, 0.9994], ["Si", 0.502, 0.9999, 0.9992], ["Si", 0.6676, 0.3343, 0.0001], ["Si", 0.8307, 0.6644, 0.0005], ["Si", 0.8331, 0.167, 0.9999], ["C", 0.1662, 0.6672, 0.0139], ["C", 0.333, 0.9991, 0.012], ["C", 0.1663, 0.1669, 0.0139], ["C", 0.3337, 0.5005, 0.0143], ["C", 0.4998, 0.8336, 0.0137], ["C", 0.4996, 0.3334, 0.013], ["C", 0.6656, 0.668, 0.0133], ["C", 0.834, 0.001, 0.0134], ["C", 0.6664, 0.1674, 0.0135], ["C", 0.8331, 0.4998, 0.0144], ["C", 0.9997, 0.8321, 0.0126], ["C", 0.0001, 0.3332, 0.0137], ["Si", 0.1666, 0.6672, 0.0549], ["Si", 0.3331, 0.9994, 0.0541], ["Si", 0.1665, 0.1666, 0.0549], ["Si", 0.3336, 0.5001, 0.0552], ["Si", 0.5, 0.8335, 0.0547], ["Si", 0.4998, 0.333, 0.0546], ["Si", 0.6663, 0.6672, 0.0547], ["Si", 0.8334, 0.0002, 0.0546], ["Si", 0.6664, 0.1667, 0.0547], ["Si", 0.8332, 0.4998, 0.0552], ["Si", 0.0001, 0.8329, 0.0544], ["Si", 0.9998, 0.3329, 0.055], ["C", 0.1667, 0.5, 0.0685], ["C", 0.3333, 0.8333, 0.0685], ["C", 0.1667, 1.0, 0.0685], ["C", 0.3333, 0.3333, 0.0685], ["C", 0.5, 0.6667, 0.0685], ["C", 0.5, 0.1667, 0.0685], ["C", 0.6667, 0.5, 0.0685], ["C", 0.8333, 0.8333, 0.0685], ["C", 0.6667, 1.0, 0.0685], ["C", 0.8333, 0.3333, 0.0685], ["C", 0.0, 0.6667, 0.0685], ["C", 0.0, 0.1667, 0.0685], ["Si", 0.1667, 0.5, 0.1098], ["Si", 0.3333, 0.8333, 0.1098], ["Si", 0.1667, 1.0, 0.1098], ["Si", 0.3333, 0.3333, 0.1098], ["Si", 0.5, 0.6667, 0.1098], ["Si", 0.5, 0.1667, 0.1098], ["Si", 0.6667, 0.5, 0.1098], ["Si", 0.8333, 0.8333, 0.1098], ["Si", 0.6667, 1.0, 0.1098], ["Si", 0.8333, 0.3333, 0.1098], ["Si", 0.0, 0.6667, 0.1098], ["Si", 0.0, 0.1667, 0.1098], ["C", 0.1667, 0.6667, 0.1235], ["C", 0.3333, 0.0, 0.1235], ["C", 0.1667, 0.1667, 0.1235], ["C", 0.3333, 0.5, 0.1235], ["C", 0.5, 0.8333, 0.1235], ["C", 0.5, 0.3333, 0.1235], ["C", 0.6667, 0.6667, 0.1235], ["C", 0.8333, 0.0, 0.1235], ["C", 0.6667, 0.1667, 0.1235], ["C", 0.8333, 0.5, 0.1235], ["C", 0.0, 0.8333, 0.1235], ["C", 0.0, 0.3333, 0.1235], ["Si", 0.1667, 0.6667, 0.1647], ["Si", 0.3333, 0.0, 0.1647], ["Si", 0.1667, 0.1667, 0.1647], ["Si", 0.3333, 0.5, 0.1647], ["Si", 0.5, 0.8333, 0.1647], ["Si", 0.5, 0.3333, 0.1647], ["Si", 0.6667, 0.6667, 0.1647], ["Si", 0.8333, 0.0, 0.1647], ["Si", 0.6667, 0.1667, 0.1647], ["Si", 0.8333, 0.5, 0.1647], ["Si", 0.0, 0.8333, 0.1647], ["Si", 0.0, 0.3333, 0.1647], ["C", 1.0, 0.5, 0.1782], ["C", 0.1667, 0.8333, 0.1782], ["C", 0.0, 0.0, 0.1782], ["C", 0.1667, 0.3333, 0.1782], ["C", 0.3333, 0.6667, 0.1782], ["C", 0.3333, 0.1667, 0.1782], ["C", 0.5, 0.5, 0.1782], ["C", 0.6667, 0.8333, 0.1782], ["C", 0.5, 1.0, 0.1782], ["C", 0.6667, 0.3333, 0.1782], ["C", 0.8333, 0.6667, 0.1782], ["C", 0.8333, 0.1667, 0.1782], ["Si", 1.0, 0.5, 0.2195], ["Si", 0.1667, 0.8333, 0.2195], ["Si", 0.0, 0.0, 0.2195], ["Si", 0.1667, 0.3333, 0.2195], ["Si", 0.3333, 0.6667, 0.2195], ["Si", 0.3333, 0.1667, 0.2195], ["Si", 0.5, 0.5, 0.2195], ["Si", 0.6667, 0.8333, 0.2195], ["Si", 0.5, 1.0, 0.2195], ["Si", 0.6667, 0.3333, 0.2195], ["Si", 0.8333, 0.6667, 0.2195], ["Si", 0.8333, 0.1667, 0.2195], ["C", 0.1667, 0.6667, 0.2333], ["C", 0.3333, 0.0, 0.2333], ["C", 0.1667, 0.1667, 0.2333], ["C", 0.3333, 0.5, 0.2333], ["C", 0.5, 0.8333, 0.2333], ["C", 0.5, 0.3333, 0.2333], ["C", 0.6667, 0.6667, 0.2333], ["C", 0.8333, 0.0, 0.2333], ["C", 0.6667, 0.1667, 0.2333], ["C", 0.8333, 0.5, 0.2333], ["C", 0.0, 0.8333, 0.2333], ["C", 0.0, 0.3333, 0.2333], ["H", 0.1667, 0.6667, 0.2566], ["H", 0.3333, 0.0, 0.2566], ["H", 0.1667, 0.1667, 0.2566], ["H", 0.3333, 0.5, 0.2566], ["H", 0.5, 0.8333, 0.2566], ["H", 0.5, 0.3333, 0.2566], ["H", 0.6667, 0.6667, 0.2566], ["H", 0.8333, 0.0, 0.2566], ["H", 0.6667, 0.1667, 0.2566], ["H", 0.8333, 0.5, 0.2566], ["H", 0.0, 0.8333, 0.2566], ["H", 0.0, 0.3333, 0.2566], ["O", 0.4712, 0.7068, 0.8274], ["O", 0.6379, 0.7812, 0.8702], ["Nb", 0.2407, 0.9144, 0.8759], ["Zr", 0.991, 0.3491, 0.661], ["O", 0.2664, 0.0093, 0.8017], ["Nb", 0.6897, 0.8313, 0.8262], ["O", 0.1822, 0.3494, 0.9652], ["O", 0.3074, 0.5522, 0.9128], ["O", 0.7389, 0.7903, 0.792], ["O", 0.4802, 0.4058, 0.9142], ["O", 0.2409, 0.6969, 0.7373], ["Zr", 0.3515, 0.0537, 0.6639], ["O", 0.1242, 0.2874, 0.7407], ["O", 0.6729, 0.3469, 0.6329], ["O", 0.5562, 0.8049, 0.7371], ["O", 0.0335, 0.906, 0.9007], ["O", 0.1603, 0.3481, 0.6335], ["O", 0.5277, 0.2147, 0.6851], ["O", 0.8291, 0.173, 0.9643], ["Zr", 0.4002, 0.4825, 0.8173], ["O", 0.6646, 0.93, 0.6864], ["O", 0.7, 0.1469, 0.9145], ["O", 0.3398, 0.399, 0.856], ["O", 0.329, 0.0686, 0.9051], ["O", 0.5918, 0.1912, 0.7973], ["Nb", 0.6823, 0.3881, 0.6731], ["O", 0.1645, 0.0025, 0.6836], ["Nb", 0.0804, 0.2594, 0.7795], ["Zr", 0.0196, 0.5546, 0.8706], ["Zr", 0.1601, 0.0433, 0.9347], ["O", 0.0116, 0.0035, 0.9643], ["O", 0.4237, 0.3416, 0.7932], ["O", 0.853, 0.6663, 0.6329], ["Nb", 0.0864, 0.943, 0.8189], ["O", 0.1541, 0.4842, 0.6862], ["O", 0.8588, 0.3823, 0.8474], ["O", 0.9943, 0.8054, 0.7914], ["Zr", 0.9996, 0.8057, 0.6614], ["Zr", 0.41, 0.1572, 0.7762], ["O", 0.8115, 0.9721, 0.9109], ["O", 0.4487, 0.0107, 0.7503], ["O", 0.9067, 0.2577, 0.7839], ["Zr", 0.3719, 0.2567, 0.878], ["O", 0.7187, 0.0211, 0.8253], ["Nb", 0.8349, 0.8459, 0.8888], ["Nb", 0.3207, 0.4156, 0.9344], ["O", 0.3884, 0.8948, 0.6885], ["O", 0.1037, 0.8012, 0.8463], ["Zr", 0.8447, 0.0027, 0.6622], ["O", 0.8429, 0.8292, 0.6827], ["Zr", 0.8295, 0.326, 0.9354], ["O", 0.178, 0.8592, 0.6339], ["O", 0.9891, 0.1747, 0.6834], ["O", 0.9829, 0.9929, 0.7301], ["Zr", 0.1673, 0.643, 0.9388], ["Zr", 0.3333, 0.4585, 0.6643], ["Nb", 0.4198, 0.8562, 0.7289], ["O", 0.6682, 0.8497, 0.9639], ["Zr", 0.6597, 0.7271, 0.7085], ["O", 0.4699, 0.6534, 0.6847], ["Nb", 0.1439, 0.1357, 0.7154], ["O", 0.3215, 0.6564, 0.9654], ["O", 0.9983, 0.499, 0.9653], ["O", 0.8563, 0.6172, 0.8665], ["O", 0.2075, 0.2363, 0.9134], ["O", 0.8108, 0.6435, 0.9652], ["O", 0.4819, 0.9904, 0.6337], ["O", 0.6237, 0.584, 0.8318], ["O", 0.5611, 0.3137, 0.8589], ["O", 0.0678, 0.1041, 0.8021], ["O", 0.0399, 0.6963, 0.6904], ["Nb", 0.6723, 0.5205, 0.9364], ["O", 0.7579, 0.4462, 0.9134], ["O", 0.3193, 0.1655, 0.9638], ["O", 0.2085, 0.4289, 0.7976], ["O", 0.8543, 0.3922, 0.6881], ["O", 0.8438, 0.165, 0.6335], ["O", 0.4941, 0.8366, 0.9121], ["O", 0.5186, 0.9977, 0.9637], ["O", 0.1652, 0.7427, 0.9012], ["O", 0.7767, 0.4835, 0.8029], ["O", 0.3437, 0.6622, 0.6331], ["O", 0.3437, 0.1686, 0.6319], ["O", 0.6907, 0.6328, 0.7418], ["Zr", 0.4126, 0.7199, 0.8719], ["Zr", 0.7638, 0.2216, 0.8151], ["O", 0.1636, 0.8175, 0.9617], ["O", 0.6647, 0.854, 0.6323], ["O", 0.993, 0.4892, 0.632], ["O", 0.6559, 0.5316, 0.6865], ["Zr", 0.0537, 0.5654, 0.7161], ["Nb", 0.6371, 0.9691, 0.9351], ["Nb", 0.7164, 0.4826, 0.842], ["O", 0.7245, 0.6801, 0.9133], ["O", 0.2289, 0.0752, 0.855], ["O", 0.9211, 0.558, 0.7471], ["O", 0.6785, 0.3476, 0.9641], ["Zr", 0.8243, 0.6357, 0.7714], ["O", 0.3953, 0.8976, 0.863], ["O", 0.8889, 0.8917, 0.8461], ["O", 0.296, 0.2993, 0.688], ["Zr", 0.4913, 0.8265, 0.6588], ["O", 0.9834, 0.9773, 0.6331], ["O", 0.207, 0.5889, 0.8578], ["O", 0.4793, 0.4849, 0.6332], ["O", 0.2848, 0.1483, 0.7414], ["O", 0.0142, 0.4646, 0.9108], ["O", 0.4941, 0.498, 0.9641]]}, "definitions": "The barrier for holes is the channel's valence edge less the insulator's, and that for electrons is the insulator's conduction edge less the channel's. By our own rule, the glass's valence edge passes over one filled level for every 20 anions, which in oxides usually puts it 0.2 to 0.7 eV under the highest, and with nitrogen can put it further. Its conduction edge passes over up to as many empty levels that are spread over fewer than ten atoms.", "run_times": ["r²SCAN and HSE06 on the channel's crystal (8 atoms): 8 s on 16 vCPUs (Intel Xeon).", "melt, quench and vibrations of the glass with PET-MAD, 6 runs (96 atoms): 1,374 to 2,342 s each on 4 vCPUs (AMD EPYC).", "r²SCAN relaxation of the glass in the DFT code, 6 runs (96 atoms): 196 to 757 s each on 16 vCPUs (Intel Xeon).", "levels of the glass in the DFT code, once with HSE06 and twice with dielectric-dependent PBE0, 6 runs (96 atoms): 239 to 352 s each on 16 vCPUs (AMD EPYC, Intel Xeon).", "melt and quench of the insulator on the channel with PET-MAD, 10 runs (276 atoms): 1,049 to 2,522 s each on 16 vCPUs (AMD EPYC, Intel Xeon).", "r²SCAN relaxation of the stack in the DFT code, 10 runs (372 atoms): 208 to 604 s each on 16 vCPUs (Intel Xeon)."]}